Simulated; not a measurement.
{"formula": "InAs", "crystal": "InAs", "space_group": "F-43m", "property": "how much a point defect lowers the lattice thermal conductivity", "of": {"defect": "Ni on In's site", "site": "4a (0, 0, 0)", "charge": 0, "unpaired_electrons": 3, "guest's_distance_from_that_site_in_r²SCAN_Å": 0.03, "masses_amu": {"Ni": 58.7, "In": 114.8}, "1e20_per_cm3_as_percent_of_the_atoms": 0.29}, "series": ["Defects on In's site in InAs, at a charge of 0, as scatterers of heat", "Ni on In's site in InAs, at each charge, as a scatterer of heat", "Ni on In's site in different crystals, at a charge of 0, as a scatterer of heat"], "method": {"programs": "VASP 6.6.1 for the forces, phono3py 4.13 for three-phonon scattering and the Boltzmann equation, FourPhonon 1.3 for four-phonon scattering, and our own scripts for the sum over the three lowest branches, isotope scattering (by Tamura's formula), relaxations, force constants and T-matrix", "steps": ["The defect's spin and starting structure were taken from a separate search of ours in VASP, among several structures. By that search's energies in r²SCAN+rVV10, set against HSE06's band edges, this is its stable charge for Fermi levels from 0 to 0.38 eV above the valence-band top, in a gap of 0.43 eV.", "It was relaxed in r²SCAN in supercells of 64 and 216 sites, and from r²SCAN's structure in HSE06 and in PBEsol in 64, each at that method's own lattice constants, with its spin held. Since one k-point can distort a defect in the small supercell, r²SCAN relaxed it there with 4 symmetric ones, and the force that one alone then leaves was taken out of the other two methods' relaxations. Its distances and stretching constants are given for the large supercell in r²SCAN, and for the small one in the other two.", "In each of those, force constants were calculated for the guest and its first neighbours, and for any far-moved or spin-bearing atoms and their neighbours, by moves of ±0.02 Å, with symmetry used for equivalent atoms. In r²SCAN's small supercell that was done for the nearest 17 atoms, out to about the second neighbours, and every method takes the outer ones' part from there. HSE06 and PBEsol take the change from the small supercell to the large one from r²SCAN. Further out, to about 12 Å, the change in the force constants comes from the defect's strain and the pure crystal's third-order constants.", "Each phonon's rate of scattering is the T-matrix's, which holds to all orders for one defect in an endless crystal (after Mingo and others, 2010). It's averaged over the defect's orientations, multiplied by the concentration, and added to the phonon's other rates. A rate that is given for a frequency is a weighted mean over the phonons within about 12% of it, each scaled to it as the fourth power (or within about 20% and as the square, for the pure crystal's). So near a sharp resonance it can be far from the rate at that very frequency. Mass and bonds interfere, so their separate parts don't add up to the whole. A resonance here is a frequency at which one scattering channel's phase shift rises through an odd multiple of π/2, where that channel scatters as strongly as it can. It may be sharp or very broad, and is counted only if the shift goes on by at least 0.1π before it falls back. The shifts are found with the crystal's spectrum smoothed over about 0.2% of its highest frequency, so a resonance that needs a sharper feature of that spectrum, such as a flat band's edge, isn't counted. In 200 tests on coarser grids of frequencies and wavevectors, 96% gave the same result within 3%. In the others the lowest resonance moved by up to 60%, or was found on only one grid.", "The pure crystal was relaxed in each method, at 0 K and with no thermal expansion. HSE06's was relaxed in r²SCAN with the hybrid's change in the forces and stress added, as found in a supercell of 64 atoms.", "Its harmonic force constants come from moving each atom by ±0.02 Å, in r²SCAN in a supercell of 216 atoms. HSE06's and PBEsol's are those, plus the method's own difference from r²SCAN in 64 atoms. Each supercell has one k-point, away from Γ, and a cutoff of 420 eV. The host's In has its d shell in the PAW core. The dipoles' long-range part has VASP's Born charges in PBEsol, and the electronic permittivity in HSE06 from our DFT code. It's multiplied by 1.01 in HSE06 and 0.86 in PBEsol, as fitted to their distant force constants.", "Its third- and fourth-order constants were fitted to the forces in small, randomly shaken supercells, in r²SCAN and in PBEsol. HSE06 has no fit of its own. It takes r²SCAN's, with the third order multiplied by 1.03, the ratio of the two methods' cubic forces in one shaken supercell.", "The conductivity is the lattice's alone, with three-phonon, four-phonon and natural isotope scattering, and is a mean over directions unless one is named. Relaxation times were summed over a mesh of 29,791 wavevectors, except in the three lowest branches, which our own script summed over 6,000 distinct ones that crowd towards Γ. There the three- and four-phonon rates are interpolated, with the three-phonon ones near Γ calculated on meshes two and four times as fine. For longer waves than were calculated, both are taken to fall as the square of the frequency. What the full solution of the Boltzmann equation adds to the relaxation times' result was taken from a mesh of 9,261 wavevectors, and the tunnelling between branches was added."], "known_error": "This method missed our pass mark against measurements at 300 K. For 11 impurities that give few free carriers, r²SCAN's added thermal resistivity is typically off by a factor of 1.6, either way, where the mark was 1.5. The worst three are off by 2.5 to 3, and the conductivity itself typically by 22%. Of 21 pairs of their samples that differ clearly, 15 are in the right order. A twelfth impurity gave no result. The change in the force constants is cut off beyond the nearest atoms, in every method alike. Against r²SCAN's own forces for a frozen sound wave, on ten dopants, that put the bonds' part of the scattering off by about 10% in the middle of the acoustic band, and by a typical factor of 1.5 (2.7 at worst) at the lowest frequencies tested, either way. Against published calculations of 12 defects, r²SCAN's added resistivity is within 40% for nine. For three shallow dopants it's about two to four times smaller than theirs, which we haven't explained."}, "results": {"r²SCAN": {"mean_conductivity_at_300_K_W_per_m_K": {"pure": 25.3, "1e17 per cm³": 25.3, "1e18 per cm³": 25.2, "1e19 per cm³": 24.0, "1e20 per cm³": 18.1, "1e21 per cm³": 8.99}, "defects_per_cm3_that_lower_it_by": {"a tenth": 2.2e+19, "half": 3.7e+20}, "with_1e20_defects_per_cm3": {"fall_at_300_K_percent": 28, "added_thermal_resistivity_at_300_K_m_K_per_kW": 16, "conductivity_at_300_K_with_part_of_the_scattering_W_per_m_K": {"the change of mass alone": 22.3, "the change of the bonds alone": 19.6}, "other_conductivities_W_per_m_K": {"at 200 K": {"pure": 42.9, "with_defects": 26.4}, "at 400 K": {"pure": 17.5, "with_defects": 13.7}, "at 600 K": {"pure": 10.3, "with_defects": 8.85}, "with boundaries that limit free paths to 20 nm, at 300 K": {"pure": 3.37, "with_defects": 2.8}, "with boundaries that limit free paths to 100 nm, at 300 K": {"pure": 7.73, "with_defects": 5.74}, "with boundaries that limit free paths to 1000 nm, at 300 K": {"pure": 16.4, "with_defects": 11.2}}, "below_which_half_of_the_heat_is_carried_by_relaxation_times_at_300_K": {"frequency_THz": {"pure": 1.1}, "free_path_nm": {"pure": 420}}, "mean_scattering_rates_of_phonons_at_300_K_per_ns": {"0.5 THz": {"by_the_defects": 0.11, "by_their_mass_alone": 0.015, "by_their_bonds_alone": 0.091, "in_the_pure_crystal": 2.8}, "1 THz": {"by_the_defects": 2.8, "by_their_mass_alone": 0.35, "by_their_bonds_alone": 2.1, "in_the_pure_crystal": 5.0}, "1.5 THz": {"by_the_defects": 26, "by_their_mass_alone": 4.9, "by_their_bonds_alone": 23, "in_the_pure_crystal": 29}, "2 THz": {"by_the_defects": 64, "by_their_mass_alone": 18, "by_their_bonds_alone": 39, "in_the_pure_crystal": 100}}}, "lowest_resonance": {"frequency_THz": 2.0}, "the_guest's_neighbours": [{"to": "4 As", "distance_Å": 2.38, "stretching_constant_eV_per_Å2": 4.3}], "In's_neighbours_in_the_pure_crystal": [{"to": "4 As", "distance_Å": 2.65, "stretching_constant_eV_per_Å2": 5.2}], "principal_stiffnesses_against_moving_that_atom_alone_eV_per_Å2": {"Ni": [7.4, 7.6, 7.6], "In in the pure crystal": [8.2, 8.2, 8.2]}}, "HSE06": {"no_result": "The electrons didn't reach self-consistency in HSE06 by any of the solvers that were tried. "}, "PBEsol": {"mean_conductivity_at_300_K_W_per_m_K": {"pure": 21.6, "1e17 per cm³": 21.5, "1e18 per cm³": 21.4, "1e19 per cm³": 20.2, "1e20 per cm³": 14.5, "1e21 per cm³": 7.07}, "defects_per_cm3_that_lower_it_by": {"a tenth": 1.7e+19, "half": 2.9e+20}, "with_1e20_defects_per_cm3": {"fall_at_300_K_percent": 33, "added_thermal_resistivity_at_300_K_m_K_per_kW": 23, "conductivity_at_300_K_with_part_of_the_scattering_W_per_m_K": {"the change of mass alone": 19.1, "the change of the bonds alone": 15.3}, "other_conductivities_W_per_m_K": {"at 200 K": {"pure": 37.1, "with_defects": 21.0}, "at 400 K": {"pure": 14.6, "with_defects": 10.9}, "at 600 K": {"pure": 8.51, "with_defects": 7.08}, "with boundaries that limit free paths to 20 nm, at 300 K": {"pure": 3.21, "with_defects": 2.58}, "with boundaries that limit free paths to 100 nm, at 300 K": {"pure": 7.06, "with_defects": 4.94}, "with boundaries that limit free paths to 1000 nm, at 300 K": {"pure": 14.2, "with_defects": 9.02}}, "below_which_half_of_the_heat_is_carried_by_relaxation_times_at_300_K": {"frequency_THz": {"pure": 1.0}, "free_path_nm": {"pure": 360}}, "mean_scattering_rates_of_phonons_at_300_K_per_ns": {"0.5 THz": {"by_the_defects": 0.26, "by_their_mass_alone": 0.018, "by_their_bonds_alone": 0.24, "in_the_pure_crystal": 3.2}, "1 THz": {"by_the_defects": 6.6, "by_their_mass_alone": 0.48, "by_their_bonds_alone": 5.7, "in_the_pure_crystal": 7.5}, "1.5 THz": {"by_the_defects": 52, "by_their_mass_alone": 9.1, "by_their_bonds_alone": 51, "in_the_pure_crystal": 40}, "2 THz": {"by_the_defects": 66, "by_their_mass_alone": 19, "by_their_bonds_alone": 39, "in_the_pure_crystal": 110}}}, "lowest_resonance": {"frequency_THz": 2.1}, "the_guest's_neighbours": [{"to": "1 As", "distance_Å": 2.34, "stretching_constant_eV_per_Å2": 4.9}, {"to": "3 As", "distance_Å": 2.34, "stretching_constant_eV_per_Å2": 4.5}], "In's_neighbours_in_the_pure_crystal": [{"to": "4 As", "distance_Å": 2.65, "stretching_constant_eV_per_Å2": 5.2}], "principal_stiffnesses_against_moving_that_atom_alone_eV_per_Å2": {"Ni": [8.1, 8.1, 8.2], "In in the pure crystal": [7.9, 7.9, 7.9]}}}, "agreement": "At 300 K, 1e20 of these defects per cm³ lower the mean conductivity by 28% in r²SCAN and 33% in PBEsol. So the methods roughly agree on the added resistivity, whose largest value is 1.45 times the smallest. Beside that of the In that it replaces, the guest's mean stiffness is 7% lower in r²SCAN and 3% higher in PBEsol, so they disagree on that change's sign. In r²SCAN and PBEsol the change of the bonds alone scatters more than that of mass. The lowest resonance is at 2.0 THz in r²SCAN and 2.1 THz in PBEsol.", "structure": {"host": {"cell_in_Å": {"r²SCAN": {"a": 6.131}, "HSE06": {"a": 6.109}, "PBEsol": {"a": 6.123}}, "sites_in_r²SCAN": [["In", "4a", 0.0, 0.0, 0.0], ["As", "4c", 0.25, 0.25, 0.25]], "starting_structure": "a measured one from the Crystallography Open Database"}, "the_guest's_place_in_r²SCAN_as_fractions_of_the_cell": [0.003, 0.002, 0.998], "nearby_atoms_in_r²SCAN_in_Å_from_the_guest_with_x_along_a_and_y_in_the_plane_of_a_and_b": [["Ni", 0.0, 0.0, 0.0], ["As", 1.36, 1.36, 1.4], ["As", -1.38, -1.37, 1.38], ["As", -1.4, 1.36, -1.36], ["As", 1.36, -1.4, -1.36], ["In", 2.99, 2.99, 0.03], ["In", -0.03, 2.99, -2.99], ["In", 2.99, -0.03, -2.99], ["In", -3.01, -3.01, 0.03], ["In", -3.03, 0.0, -2.99], ["In", 2.99, 0.0, 3.03], ["In", -0.03, -3.01, 3.01], ["In", 2.99, -3.03, 0.0], ["In", 0.0, -3.03, -2.99], ["In", -3.03, 3.0, 0.0], ["In", -3.01, -0.03, 3.01], ["In", 0.0, 3.0, 3.03]]}, "notes": {"on all the methods": ["These values are for this defect alone, spread at random, with no clusters or precipitates. The higher concentrations may be far more than the crystal can dissolve.", "Scattering by the defect's spin, or by its hopping between equivalent distortions, is left out.", "Spin–orbit coupling is left out.", "In r²SCAN, the added resistivity at 1e20 per cm³ changes by 1.7% without the finest mesh of wavevectors, by relaxation times, and by 16% if the second neighbours' own force constants come from the strain alone. So the change in the bonds reaches far, and some of it probably lies beyond the atoms that were moved.", "In the small supercell, one k-point leaves a force of up to 0.11 eV/Å in r²SCAN on the structure that was relaxed with several. So the defect feels its periodic images strongly there, and the other methods' differences from r²SCAN are less sure.", "The pure crystal's band gap closes, or nearly so, at Γ in r²SCAN and PBEsol. The supercells' k-points avoid Γ, and have a gap.", "The pure crystal's own force constants and scattering rates were calculated once beforehand, in 125 core-hours, which the runs below leave out."], "on PBEsol": ["Its highest filled level lies only 0.12 eV below the lowest empty one of that spin. The force constants are sensitive to that gap, and phonons may also scatter by exciting the electrons, which is left out."]}, "run_times": ["r²SCAN relaxation in VASP, 4 runs (64 to 216 atoms): 248 to 3,983 s each on 32 vCPUs (AMD EPYC, Intel Xeon).", "r²SCAN relaxation in VASP (64 atoms): 852 s on 16 vCPUs (AMD EPYC).", "r²SCAN force constants in VASP, 2 runs (64 atoms): 1,093 to 2,325 s each on 16 vCPUs (AMD EPYC).", "the change in the force constants, and the supercell's stability, 3 runs: 2 s each on 4 vCPUs (AMD EPYC, Intel Xeon).", "r²SCAN force constants in VASP, 3 runs (216 atoms): 4,147 to 5,736 s each on 32 vCPUs (AMD EPYC, Intel Xeon).", "the T-matrix, and the Boltzmann equation in phono3py, 2 runs: 309 to 455 s each on 16 vCPUs (Intel Xeon).", "the scattering's phase shifts, for any resonances, 2 runs: 104 to 105 s each on 16 vCPUs (AMD EPYC).", "HSE06 relaxation in VASP, 3 runs (64 atoms): 3,980 to 7,719 s each on 32 vCPUs (Intel Xeon).", "HSE06 single point, with the orbitals' phases, in VASP (64 atoms): 585 s on 32 vCPUs (Intel Xeon).", "force constants in VASP, with no result: 23,355 s on 32 vCPUs (Intel Xeon).", "PBEsol relaxation in VASP, 3 runs (64 atoms): 104 to 913 s each on 16 vCPUs (Intel Xeon).", "PBEsol force constants in VASP (64 atoms): 851 s on 16 vCPUs (Intel Xeon)."]}